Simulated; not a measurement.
{"formula": "Rh2PtZn8", "space_group": "Immm", "property": "plasma frequency and Fermi velocity", "method": {"name": "r²SCAN", "program": "The DFT code and BoltzTraP2 26.3.1", "known_error": "In our tests on 28 metals, its plasma frequencies missed the measured ones by 13% in the median and were mostly too high, most of all in the magnets Fe and FeSn, at 1.7 and 2.6 times the measured."}, "notes": ["BoltzTraP2 interpolated the bands from 560 irreducible k-points. The sums over the Fermi surface are at 300 K, without spin–orbit coupling. The plasma frequency is Drude's, unscreened. All electrons are taken to have one mean free path λ, which isn't calculated. Correlations that make electrons heavier are left out."], "values": {"plasma_frequency_eV": 5.26, "rms_fermi_velocity_1e5_m_per_s": 7.21, "resistivity_times_mean_free_path_1e-16_ohm_m2": 13.4, "lowest_plasma_frequency_eV": 3.73, "highest_plasma_frequency_eV": 6.45, "resistivity_times_mean_free_path_along_best_axis_1e-16_ohm_m2": 9.56, "resistivity_times_mean_free_path_along_worst_axis_1e-16_ohm_m2": 23.7}, "structure": {"cell": {"a": 4.108, "b": 6.683, "c": 11.358}, "sites": [["Rh", "4i", 0, 0, 0.2935], ["Pt", "2a", 0, 0, 0], ["Zn", "4h", 0, 0.1879, 0.5], ["Zn", "4j", 0.5, 0, 0.1485], ["Zn", "8l", 0, 0.2957, 0.1473]], "relaxed_in": "r²SCAN", "starting_structure": "a calculated one from the Alexandria database"}, "ground_state": {"method": "r²SCAN", "program": "dft", "energy_above_hull_meV_per_atom": 62, "magnetic_order": "none"}, "notes_on_the_results": {"notes": ["The plasma frequency is 6.45 eV along a, 5.24 along b and 3.73 along c, with a root mean square of 5.26. On their own k-mesh, these sums have 0.29 states per eV and atom at the Fermi level.", "The resistivity times λ is 9.56 × 10⁻¹⁶ Ω m² along a, 12.9 along b and 23.7 along c, with a harmonic mean of 13.4."]}, "run_times": {"this_property": ["r²SCAN single point with band energies, 5 runs (11 atoms, 300 k-points): from 8 s (bands at 93 k-points) to 17 s (bands at 560 k-points) on 16 vCPUs (AMD EPYC), summing to 69 s.", "BoltzTraP2, band interpolation and Boltzmann transport, 3 runs (11 atoms, 6 bands): from 7 s (93 irreducible k-points) to 14 s (560 irreducible k-points) on 4 vCPUs (AMD EPYC), summing to 30 s.", "Together these used 20 vCPU-minutes."]}}